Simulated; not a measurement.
{"formula": "CaAs2O6", "space_group": "P-31m", "property": "point defect", "of": {"defect": "interstitial O"}, "method": {"name": "HSE06 supercell at one k-point, with the atoms held where r²SCAN left them after a search in PBEsol, and corrected for its size", "program": "VASP 6.6.1, with our DFT code for the band gap and the permittivities, and pydefect 0.10.1 for the correction", "known_error": "This sort of defect wasn't checked systematically, but donors' levels deeper than 0.1 eV were 0.3 eV from measured ones on average, and anion vacancies' 0.5 eV."}, "notes": ["Charges from +4 to −2 were calculated, in a supercell of 72 atoms whose images lie 9.7 Å apart. There, at one mean-value k-point, away from Γ, VASP relaxed 23 defect structures with PBEsol, and then, with r²SCAN, the best at each charge that the defect held. A relaxation stops, often at its first step in the second functional, once it is predicted to gain under 4 meV more in the first or 8 meV in the second, and that gain is counted. One that runs out of steps may have up to 50 meV left. The size correction (after Kumagai and Oba) uses a static permittivity of 7.0 to 11.1 by axis.", "Each charge's spin was chosen in PBEsol, at a k-point that splits degenerate levels, so a higher one may be the true one. Only its likeliest places were calculated, so a lower one may have been missed. Only the nearest neighbours are listed, so longer bonds may be left out.", "The remaining notes are on the crystal's structure and ground state.", "The gap in r²SCAN is typically 20 to 30% too narrow, by our tests."], "caution": "Some of these results are doubtful; see the notes after them.", "structure": {"cell": {"a": 4.841, "c": 5.098}, "sites": [["Ca", "1a", 0, 0, 0], ["As", "2d", "1/3", "2/3", 0.5], ["O", "6k", 0.3769, 0, 0.2981]], "relaxed_in": "r²SCAN", "starting_structure": "a calculated one from the Materials Project"}, "values": {"host_band_gap_eV": 5.71, "stable_charges": null, "transition_levels": [{"charges": "+3/+1", "above_valence_band_eV": null, "below_conduction_band_eV": null}, {"charges": "+1/0", "above_valence_band_eV": 1.76, "below_conduction_band_eV": 3.95}, {"charges": "0/-2", "above_valence_band_eV": 4.83, "below_conduction_band_eV": 0.88}]}, "ground_state": {"method": "r²SCAN", "program": "our DFT code", "energy_above_hull_meV_per_atom": 0, "magnetic_order": "none"}, "notes_on_the_results": {"notes": ["VASP then ran HSE06 on seven of the defect's structures and on the perfect cell, with the atoms held. Those are the states that were stable in r²SCAN or might become so, and the hybrid hasn't tested any other charge. The valence-band top is the perfect cell's highest level, moved by r²SCAN's step from its k-point to the true top, and the gap of 5.7 eV is HSE06's by our DFT code.", "At a charge of +2 it was run only without spin, between two states that have spin. So a lower state there may have been missed, and the level that skips it isn't settled.", "As the Fermi level rises through the gap, the defect's charge seems to go from +3 to +1, then 0, then −2. (+3/+1) isn't settled, and came out 0.91 eV above the valence-band top and 4.80 eV below the conduction-band bottom. It takes more than one electron at once, but there the charge +2 lies 0.05 eV higher, so near that a negative U isn't shown. (+1/0) lies 1.76 eV above the valence-band top and 3.95 eV below the conduction-band bottom. (0/−2) lies 4.83 eV above the valence-band top and 0.88 eV below the conduction-band bottom. It takes more than one electron at once (negative U), and there the charge −1 lies 0.31 eV higher.", "Counting from the valence-band top, the study from r²SCAN's energies, in the same gap, has (+3/+2) at 0.81 eV; (+2/+1) at 0.92 eV; (+1/0) at 1.72 eV; (0/−2) at 4.69 eV.", "At a charge of −2, it has 2 As at 1.90 Å, 1 O at 2.21 Å and 2 Ca at 2.47 Å, and one O atom has moved 0.9 Å away from it. At a charge of 0, it has 1 O at 1.50 Å. At a charge of +1, with one unpaired electron and 66% of the atoms' spin on one O, it has 1 O at 1.34 Å. At a charge of +3, with one unpaired electron and 90% of the atoms' spin on two O, it has 2 O at 1.27 to 1.48 Å, and one O atom has moved 1.0 Å towards it.", "At a charge of 0, HSE06 leaves a force of 1.4 eV/Å, net of any in the perfect cell, on an atom, so that state might gain up to some tenths of an eV by relaxing.", "HSE06 often makes so wide a gap too narrow, by a few tenths of an eV or, in the widest, by over 2 eV, so levels may lie further from one edge or both than is given, and one just inside the true gap may be missed."]}, "run_times": {"this_property": ["Our DFT code, r²SCAN single point (9 atoms, 5×5×5 k-mesh): 6 s on 4 vCPUs (AMD EPYC).", "Our DFT code, HSE06 single point with band energies (9 atoms, 4×4×4 k-mesh, bands at 4 k-points): 21 s on 16 vCPUs (AMD EPYC).", "Our DFT code, r²SCAN single point with band energies (9 atoms, 6×6×6 k-mesh, bands at 4 k-points): 7 s on 4 vCPUs (AMD EPYC).", "Our DFT code, r²SCAN DFPT Γ-point phonons, permittivity and Born charges with their ground state (9 atoms, 5×5×5 k-mesh, further k-points of its own for the field's response): 11 s on 16 vCPUs (AMD EPYC).", "pydefect, finite-size charge corrections, 30 runs: 2 to 4 s each on 4 vCPUs, summing to 77 s.", "Its runs, timed or not, include those on the perfect crystal, and the semilocal search for the defect's structures."]}}